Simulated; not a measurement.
{"formula": "Li2Cu2NpS4", "space_group": "C2/m", "property": "altermagnetism and spin splitting", "method": {"name": "r²SCAN", "program": "dft", "known_error": "Its classing of a given order agreed with a second analysis for all 137 antiferromagnets in our tests, so it is as sure as the calculated order and structure."}, "notes": ["These values belong to the calculated collinear order, which may well not be the real one, and another order would have others.", "The values leave out spin–orbit coupling.", "The remaining notes are on the crystal's structure and ground state.", "A partly filled 5f shell has several states in r²SCAN, and a calculation can end in one that is up to 0.1 eV per atom above the lowest, with another gap and another ranking of the magnetic orders.", "The moments on neptunium are the spins alone, without the orbital moment, which opposes the spin and is usually as large or larger. The real moments on neptunium, and their order, may be quite different, or they may vanish.", "r²SCAN puts the filled 5f levels of neptunium too high and the empty ones too low, so the real gap may be much wider than r²SCAN's.", "r²SCAN can choose the wrong magnetic order, or give one to a crystal that really has none."], "structure": {"cell": {"a": 13.848, "b": 3.778, "c": 7.495, "beta": 121.1}, "sites": [["Li", "4i", 0.1436, 0, 0.7265], ["Cu", "4i", 0.3235, 0, 0.6166], ["Np", "2a", 0, 0, 0], ["S", "4i", 0.2261, 0, 0.2509], ["S", "4i", 0.4856, 0, 0.2454]], "relaxed_in": "r²SCAN", "starting_structure": "a calculated one from the Alexandria database"}, "values": {"is_altermagnet": false, "largest_spin_moment_within_a_sphere_μB": 2.96}, "ground_state": {"method": "r²SCAN", "program": "dft", "energy_above_hull_meV_per_atom": 6, "magnetic_order": "antiferromagnetic"}, "notes_on_the_results": {"notes": ["In the calculated order, spins are opposed in all of the Np–Np pairs at 3.78 Å. The real crystal's pattern can be another.", "It isn't an altermagnet, since a translation takes one spin's atoms to the other's, which makes the two spins' bands the same at every k-point. None of the orders that were searched is one."]}}